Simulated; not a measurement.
{"formula": "Nb3Sb", "space_group": "Pm-3n", "property": "surface energy and work function", "of": {"face": "(1 1 0)", "terminations": ["Sb, with Nb at 0.93 Å beneath it as cut", "Nb, with Nb at 0.93 Å and Nb at 1.87 Å beneath it as cut"]}, "method": {"name": "r²SCAN on a slab", "program": "dft", "known_error": "In our r²SCAN tests, work functions were 0.2 eV too low on average and up to 0.7 (37 faces of 16 crystals), and five elements' mean surface energies within 21% of measurement; compounds' are untested."}, "notes": ["The surface stress is rough: in our test on one face of a metal, it went from 0.8 to 1.9 N/m with the mesh and the thickness.", "The slab's two sides differ, so its energy and stress are their means, and any pair of numbers is in the order of the terminations.", "The slab is bare and stoichiometric. A learned potential (PET-OMat) chose its cut and starting positions, from which r²SCAN relaxed it, with its middle held. A reconstruction may have been missed, and no other thickness was tried.", "The values leave out spin–orbit coupling."], "values": {"mean_surface_energy_J_per_m2": 2.07, "work_function_eV": [4.41, 3.59], "mean_tensile_surface_stress_averaged_over_directions_N_per_m": 2.8, "outer_atoms_move_out_from_slab_middle_A": [{"Sb": -0.09}, {"Nb": -0.16}]}, "structure": {"cell": {"a": 5.281}, "sites": [["Nb", "6c", 0.25, 0, 0.5], ["Sb", "2a", 0, 0, 0]], "relaxed_in": "r²SCAN", "starting_structure": "a measured one from the Crystallography Open Database", "slab": {"atoms": 24, "thickness_A": 11.2, "surface_cell": {"a": 5.28, "b": 7.47, "gamma": 90.0}}}, "ground_state": {"method": "r²SCAN", "program": "dft", "energy_above_hull_meV_per_atom": 0, "magnetic_order": "none"}, "notes_on_the_results": {"notes": ["The cut breaks 30.4 Nb–Sb (2.95 Å) and 25.4 Nb–Nb (2.64 to 3.23 Å) bonds per nm², for the two new faces together.", "Another cut of this face gives 2.08 J/m²."]}, "run_times": {"this_property": ["The learned potential PET-OMat, first guess at the structure, which DFT may not use (8 atoms): 12 s on 4 vCPUs (AMD EPYC).", "The learned potential PET-OMat, screening and relaxations of candidate slabs, 3 runs (at most 112 atoms): from 48 s (1 face) to 2.1 min (8 faces) on 16 vCPUs (AMD EPYC), summing to 3.8 min.", "r²SCAN relaxation in a fixed cell, 5 runs (cell with vacuum): from 28 s (24 atoms, 35 k-points, 5 steps) to 58 s (40 atoms, 20 k-points, 7 steps) on 16 vCPUs (AMD EPYC), summing to 3.4 min.", "r²SCAN single point, 6 runs: from 18 s (16 atoms, 832 k-points) to 73 s (40 atoms, 48 k-points, cell with vacuum) on 16 vCPUs (AMD EPYC), summing to 4.6 min.", "r²SCAN single point, 3 runs (8 atoms): from 21 s (1,573 k-points) to 84 s (1,488 k-points) on 4 vCPUs (AMD EPYC), summing to 2.6 min.", "Together these used 3.3 vCPU-hours.", "These runs were for 5 cuts of its faces together."]}}